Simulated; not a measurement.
{"formula": "ScHfTe4", "space_group": "P2/m", "property": "one free layer's structure and bands, and the energy to peel it off the crystal", "method": {"name": "r²SCAN+rVV10", "program": "dft", "known_error": "In our tests its exfoliation energies lay within the wide scatter of measurements for three crystals and 35% under the one measurement for a fourth, and of gapless layers only graphene has been compared, whose work function it put 0.3 eV too low."}, "notes": ["Energies are for each Å² that the layer has in the crystal.", "The layer's values leave out spin–orbit coupling.", "The shortest contact between the crystal's layers is Te–Te.", "The layer was relaxed with about 14 Å of vacuum between its images, keeping its symmetry, and wasn't tested for distortions or unstable vibrations. Its cell is converged to about 0.3% by its stress, with any steps made between relaxations in fixed cells.", "The space group and the ground state are the bulk crystal's, as are the sizes of the errors in the later notes, though their warnings about the method hold for the layer too."], "structure": {"free_layer": {"layer_group_in_its_standard_setting": "p2/m11", "cell": {"a": 3.907, "b": 6.801, "gamma": 90.0}, "columns": ["element", "x", "y", "height_Å"], "atoms": [["Sc", 0.0, 0.0, 0.0], ["Hf", 0.5, 0.5, 0.0], ["Te", 0.5, 0.8286, -1.802], ["Te", 0.0, 0.3358, -1.796], ["Te", 0.0, 0.6642, 1.796], ["Te", 0.5, 0.1714, 1.802]], "relaxed_in": "r²SCAN+rVV10"}, "bulk_crystal": {"cell": {"a": 6.659, "b": 3.971, "c": 6.902, "beta": 90.19}, "sites": [["Sc", "1a", 0, 0, 0], ["Hf", "1f", 0, 0.5, 0.5], ["Te", "2m", 0.262, 0, 0.3366], ["Te", "2n", 0.2615, 0.5, 0.8302]], "relaxed_in": "r²SCAN+rVV10", "starting_structure": "a calculated one from the Alexandria database"}}, "values": {"exfoliation_energy_meV_per_Å2": 22.3, "exfoliation_energy_meV_per_atom": 102, "layer_band_gap_eV": 0.0, "layer_states_at_fermi_level_per_eV_per_atom": 0.28, "layer_work_function_eV": 5.78, "layer_magnetic_order": "none", "layer_thickness_between_outermost_nuclei_Å": 3.6, "layer_strain_when_freed_percent": {"least": -1.6, "greatest": -1.5}, "layer_spacing_in_the_crystal_Å": 6.66, "shortest_contact_between_layers_Å": 3.88}, "ground_state": {"method": "r²SCAN+rVV10", "program": "dft", "energy_above_hull_meV_per_atom": 45, "magnetic_order": "none"}, "run_times": {"this_property": ["r²SCAN+rVV10 single point, 11 runs (6 atoms): from 15 s to 37 s (both of those: 1,120 k-points) on 16 vCPUs (AMD EPYC), summing to 4.0 min.", "r²SCAN+rVV10 single point, 2 runs (6 atoms, 112 k-points, cell with vacuum): 23 to 26 s each on 4 vCPUs.", "r²SCAN+rVV10 relaxation in a fixed cell, 4 runs (6 atoms, 112 k-points, cell with vacuum): from 13 s (4 steps) to 17 s (6 steps) on 16 vCPUs (AMD EPYC), summing to 60 s.", "r²SCAN+rVV10 single point with band energies (6 atoms, 112 k-points, bands at 148 k-points, cell with vacuum): 16 s on 16 vCPUs (AMD EPYC).", "Together these used 87 vCPU-minutes."]}}